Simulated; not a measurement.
{"formula": "Pd5CuZn6", "space_group": "Cmmm", "property": "electric field gradients and quadrupole couplings", "method": {"name": "r²SCAN", "program": "our DFT code", "known_error": "In our tests on 74 crystals, 83 quadrupole couplings of various elements lay typically 10% from the measured ones, and within 25% four times in five, though small ones can be far off."}, "notes": ["The gradients are for atoms at rest. Vzz is the tensor's principal value of largest size. A coupling is the size of eQVzz/h, for the isotope's tabulated quadrupole moment Q (Stone, IAEA, INDC(NDS)-0833, 2021). A site's number counts its element's sites in the structure's order."], "caution": "Some of these results are doubtful; see the notes after them.", "values": {"sites": {"Pd1": {"Vzz_1e21_V_per_m2": 6.35, "asymmetry": 0.05, "isotope": "105Pd", "quadrupole_coupling_size_MHz": 101, "highest_NQR_line_MHz": 30.4}, "Pd2": {"Vzz_1e21_V_per_m2": 6.21, "asymmetry": 0.0, "isotope": "105Pd", "quadrupole_coupling_size_MHz": 99.2, "highest_NQR_line_MHz": 29.7}, "Pd3": {"Vzz_1e21_V_per_m2": 2.91, "asymmetry": 0.08, "isotope": "105Pd", "quadrupole_coupling_size_MHz": 46.4, "highest_NQR_line_MHz": 13.9}, "Cu": {"Vzz_1e21_V_per_m2": 3.19, "asymmetry": 0.07, "Vzz_axis": "along c", "isotope": "63Cu", "quadrupole_coupling_size_MHz": 17.0, "highest_NQR_line_MHz": 8.5}, "Zn1": {"Vzz_1e21_V_per_m2": -2.19, "asymmetry": 0.99, "isotope": "67Zn", "quadrupole_coupling_size_MHz": 6.47, "highest_NQR_line_MHz": 1.72}, "Zn2": {"Vzz_1e21_V_per_m2": -2.16, "asymmetry": 0.51, "isotope": "67Zn", "quadrupole_coupling_size_MHz": 6.36, "highest_NQR_line_MHz": 1.82}}}, "structure": {"cell": {"a": 3.984, "b": 11.962, "c": 6.921}, "sites": [["Pd", "2a", 0, 0, 0], ["Pd", "4i", 0, 0.3334, 0], ["Pd", "4j", 0, 0.3391, 0.5], ["Cu", "2d", 0, 0, 0.5], ["Zn", "4l", 0, 0.5, 0.2486], ["Zn", "8n", 0, 0.1666, 0.2515]], "relaxed_in": "r²SCAN", "starting_structure": "a calculated one from the Alexandria database"}, "ground_state": {"method": "r²SCAN", "program": "our DFT code", "energy_above_hull_meV_per_atom": 14, "magnetic_order": "none"}, "notes_on_the_results": {"notes": ["By Löwdin's projections, Cu's d orbitals hold 9.82 electrons, and dxy + dx²−y² − (dxz + dyz)/2 − dz² is −0.01, with z along the axis of Vzz. These counts move charge from anions to cations, so they compare only between sites with like neighbours, and to about 0.03 electron. A positive imbalance makes Vzz more positive, but uneven p orbitals, which aren't counted, often outweigh it.", "The gradient at Pd1, Pd2 and Pd3 is what is left of large parts that cancel. In our repeats of gradients over 0.3 × 10²¹ V/m² that passed our other checks, our DFT code's and VASP's sizes differed by over a quarter at 3 of 36 sites of Pd and 12 of 55 of Pt.", "At Pd1, Pd2, Pd3, Zn1 and Zn2, a coarser mesh of k-points may change the gradient by up to a quarter, or by 0.04 × 10²¹ V/m² where it is small.", "Where the asymmetry is near 1, Vzz's sign and axis say little.", "The remaining notes are on the crystal's structure and ground state.", "The crystal's relaxation moved far from the starting structure."]}, "run_times": {"this_property": ["Our DFT code, r²SCAN single point with electric field gradients (12 atoms, 1,120 k-points): 21 s on 16 vCPUs (AMD EPYC).", "Our DFT code, r²SCAN single point with electric field gradients (12 atoms, 540 k-points): 37 s on 4 vCPUs (AMD EPYC).", "Our DFT code, r²SCAN single point (12 atoms, 540 k-points): 56 s on 4 vCPUs (AMD EPYC).", "Together these used 12 vCPU-minutes."]}}